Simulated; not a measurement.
{"formula": "Ca5Au6Si4", "space_group": "Cm", "property": "relaxed structure and formation energy", "method": {"name": "r²SCAN", "program": "our DFT code", "known_error": "On alloys and other crystals with few anions or none in our tests, it missed measured formation enthalpies by 0.05 eV per atom and volumes by 1.5% on average. Its competing phases and elements may have used any of our builds. Put on one zero, their energies agreed within 0.13 meV per atom in nine of ten, but about one magnetic run in fifty ended in another state."}, "notes": ["A learned potential took the relaxation's first steps, and DFT finished it. No distortion of lower symmetry was looked for, except any that an order of spins or orbitals brings, so the crystal may be unstable against one.", "The values with spin–orbit coupling rest on a further run, with no atom moved. All the others leave it out. In our tests on six compounds, our DFT code and VASP differed by 0.01 eV per atom on average in the coupling's effect on the formation energy.", "The hull is built from a list of measured and predicted phases of these elements, in the same method. Most of those were relaxed by a learned potential and then loosely by DFT, which in a few left the potential's cell as it was.", "In our tests the cohesive energies of 22 transition metals missed by 0.4 eV per atom on average, and a compound carries its elements' errors in proportion.", "The states at the Fermi level are averaged over about 0.1 eV.", "A label such as Ca1 counts that element's sites, in the structure's order.", "The formation energy is relative to fcc Ca, fcc Au and diamond Si.", "Our list of phases has no other structure of this formula, so none was compared.", "The relaxed crystal is itself among the listed phases, one from the Materials Project."], "structure": {"cell": {"a": 10.519, "b": 4.455, "c": 26.51, "beta": 97.35}, "sites": [["Ca", "2a", 0, 0, 0], ["Ca", "2a", 0.0479, 0, 0.5141], ["Ca", "2a", 0.1965, 0, 0.3942], ["Ca", "2a", 0.2524, 0, 0.9168], ["Ca", "2a", 0.4052, 0, 0.7975], ["Ca", "2a", 0.4463, 0, 0.312], ["Ca", "2a", 0.6003, 0, 0.1979], ["Ca", "2a", 0.657, 0, 0.7188], ["Ca", "2a", 0.8012, 0, 0.5933], ["Ca", "2a", 0.8459, 0, 0.1144], ["Au", "2a", 0.0987, 0, 0.8047], ["Au", "2a", 0.1361, 0, 0.1185], ["Au", "2a", 0.143, 0, 0.6356], ["Au", "2a", 0.3129, 0, 0.032], ["Au", "2a", 0.3291, 0, 0.5068], ["Au", "2a", 0.4981, 0, 0.5988], ["Au", "2a", 0.5137, 0, 0.4256], ["Au", "2a", 0.5443, 0, 0.9204], ["Au", "2a", 0.7365, 0, 0.3151], ["Au", "2a", 0.7411, 0, 0.838], ["Au", "2a", 0.9141, 0, 0.2281], ["Au", "2a", 0.9387, 0, 0.7088], ["Si", "2a", 0.1526, 0, 0.274], ["Si", "2a", 0.2966, 0, 0.2036], ["Si", "2a", 0.3678, 0, 0.6769], ["Si", "2a", 0.5521, 0, 0.0772], ["Si", "2a", 0.6965, 0, 0.0061], ["Si", "2a", 0.7516, 0, 0.47], ["Si", "2a", 0.8962, 0, 0.4004], ["Si", "2a", 0.9616, 0, 0.8831]], "relaxed_in": "r²SCAN", "before_relaxation": {"source": "a calculated one from the Materials Project", "space_group": "Cm", "cell": {"a": 10.53, "b": 4.458, "c": 26.522, "beta": 97.38}, "sites": [["Ca", "2a", 0, 0, 0], ["Ca", "2a", 0.0449, 0, 0.5148], ["Ca", "2a", 0.1958, 0, 0.3946], ["Ca", "2a", 0.2506, 0, 0.9167], ["Ca", "2a", 0.4014, 0, 0.7978], ["Ca", "2a", 0.4466, 0, 0.3124], ["Ca", "2a", 0.6015, 0, 0.1981], ["Ca", "2a", 0.6524, 0, 0.7193], ["Ca", "2a", 0.7968, 0, 0.5937], ["Ca", "2a", 0.8468, 0, 0.1145], ["Au", "2a", 0.0949, 0, 0.8052], ["Au", "2a", 0.1367, 0, 0.1186], ["Au", "2a", 0.1388, 0, 0.6361], ["Au", "2a", 0.3135, 0, 0.0318], ["Au", "2a", 0.326, 0, 0.5071], ["Au", "2a", 0.4938, 0, 0.5994], ["Au", "2a", 0.5127, 0, 0.4261], ["Au", "2a", 0.5422, 0, 0.9206], ["Au", "2a", 0.7369, 0, 0.3155], ["Au", "2a", 0.7384, 0, 0.8379], ["Au", "2a", 0.9153, 0, 0.2284], ["Au", "2a", 0.9341, 0, 0.7091], ["Si", "2a", 0.1531, 0, 0.2742], ["Si", "2a", 0.2975, 0, 0.2039], ["Si", "2a", 0.3632, 0, 0.6772], ["Si", "2a", 0.5529, 0, 0.0773], ["Si", "2a", 0.6968, 0, 0.0061], ["Si", "2a", 0.7497, 0, 0.4705], ["Si", "2a", 0.8956, 0, 0.401], ["Si", "2a", 0.9592, 0, 0.8831]]}}, "values": {"formation_energy_eV_per_atom": -0.751, "energy_above_hull_meV_per_atom": 5, "cohesive_energy_eV_per_atom": 4.06, "band_gap_eV": 0.0, "states_at_fermi_level_per_eV_per_atom": 0.38, "unenhanced_sommerfeld_coefficient_mJ_per_K2_per_mol_of_atoms": 0.9, "density_g_per_cm3": 8.06, "volume_Å3_per_atom": 20.54, "magnetic_order": "none", "formation_energy_with_spin_orbit_eV_per_atom": -0.77, "band_gap_with_spin_orbit_eV": 0.0, "states_at_fermi_level_with_spin_orbit_per_eV_per_atom": 0.36, "dimensions_of_bonding": 3, "is_polar": true, "nearest_neighbours_Å": {"Au–Si": 2.46, "Si–Si": 2.54, "Ca–Au": 2.99, "Ca–Si": 3.01}, "neighbours": {"Ca1, Ca3 and Ca7": "6 Si at 3.01 to 3.22 Å, 6 Au at 3.12 to 3.33 Å and 2 Ca at 3.61 to 3.72 Å", "Ca2": "8 Au at 2.99 to 3.25 Å, 4 Si (1 at 3.19, 1 at 3.22 and 2 at 3.40 Å) and 2 Ca at 3.54 and 3.72 Å", "Ca4": "7 Au at 3.04 to 3.19 Å, 5 Si (1 at 3.07, 2 at 3.33 and 2 at 3.36 Å) and 2 Ca at 3.66 and 3.72 Å", "Ca5 and Ca8": "9 Au at 3.01 to 3.56 Å, 3 Si at 3.10 to 3.43 Å and 4 Ca at 3.57 to 3.84 Å", "Ca6 and Ca10": "6 Au at 3.00 to 3.15 Å, 6 Si at 3.09 to 3.35 Å and 2 Ca at 3.61 to 3.62 Å", "Ca9": "8 Au at 3.03 to 3.24 Å, 3 Si (2 at 3.16 and 1 at 3.24 Å) and 1 Ca at 3.54 Å", "Au1 and Au6": "1 Si at 2.63 to 2.68 Å, 3 Au at 2.76 to 2.86 Å and 6 Ca at 3.01 to 3.40 Å", "Au2, Au4, Au7, Au9 and Au11": "3 Si at 2.59 to 2.64 Å, 6 Ca at 3.00 to 3.33 Å and 1 Au at 3.08 to 3.15 Å", "Au3": "1 Si at 2.48 Å, 3 Au (2 at 2.80 and 1 at 3.08 Å) and 5 Ca (2 at 3.08, 2 at 3.13 and 1 at 3.25 Å)", "Au5 and Au12": "2 Si at 2.46 to 2.53 Å (124 to 129° apart), 2 Au at 2.83 to 3.08 Å and 6 Ca at 2.99 to 3.29 Å", "Au8": "3 Si (2 at 2.55 and 1 at 2.61 Å), 6 Ca at 3.06 to 3.40 Å and 1 Au at 3.20 Å", "Au10": "1 Si at 2.47 Å, 3 Au (2 at 2.76 and 1 at 3.20 Å) and 6 Ca (5 at 3.05 to 3.17 and 1 at 3.56 Å)", "Si1, Si2, Si4, Si5 and Si7": "1 Si at 2.54 to 2.57 Å, 3 Au at 2.59 to 2.64 Å and 6 Ca at 3.01 to 3.36 Å", "Si3": "4 Au (2 at 2.46, 1 at 2.48 and 1 at 2.63 Å) and 6 Ca at 3.10 to 3.43 Å", "Si6": "3 Au (2 at 2.53 and 1 at 2.63 Å), 1 Si at 2.54 Å and 6 Ca at 3.01 to 3.40 Å", "Si8": "4 Au (1 at 2.47, 2 at 2.55 and 1 at 2.68 Å) and 6 Ca (2 at 3.07, 2 at 3.18 and 2 at 3.33 Å)"}, "lowest_mixture_of_other_formulas": [{"formula": "Ca4Au5Si3", "space_group": "Cm", "share_of_atoms": 0.8, "formation_energy_eV_per_atom": -0.759, "structure_is_by_analogy": true}, {"formula": "CaAuSi", "space_group": "Imm2", "share_of_atoms": 0.2, "formation_energy_eV_per_atom": -0.744, "structure_is_from": "OQMD"}], "energy_above_that_mixture_meV_per_atom": 5}, "notes_on_the_results": {"notes": ["No lower state came from starting with parallel spins."]}, "run_times": {"relaxation_and_ground_state": ["The learned potential PET-MAD, first guess at the structure, which DFT may not use (30 atoms): 13 s on 4 vCPUs (Intel Xeon).", "Our DFT code, r²SCAN single point, 5 runs (30 atoms): from 27 s (60 k-points, light settings) to 97 s (150 k-points) on 16 vCPUs (Intel Xeon), summing to 5.3 min.", "Our DFT code, r²SCAN relaxation (30 atoms, 80 k-points, 5 steps): 2.1 min on 16 vCPUs (Intel Xeon).", "Our DFT code, r²SCAN single point with band energies (30 atoms, 80 k-points, bands at 132 k-points): 2.9 min on 16 vCPUs (Intel Xeon).", "Our DFT code, r²SCAN single point with density of states (30 atoms, 49 k-points, 392-point k-mesh for the density of states): 2.2 min on 16 vCPUs (Intel Xeon).", "Our DFT code, r²SCAN+SOC single point with density of states (30 atoms, 49 k-points, 392-point k-mesh for the density of states): 5.3 min on 16 vCPUs (Intel Xeon).", "Together these used 4.8 vCPU-hours."]}}